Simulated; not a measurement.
{"formula": "Ta5Ni4P4", "space_group": "I4/m", "property": "relaxed structure and formation energy", "method": {"name": "r²SCAN", "program": "dft", "known_error": "On compounds other than oxides and halides in our tests, it missed measured formation enthalpies by 0.06 eV per atom and volumes by 1.6% on average. Its competing phases and elements may have used any of our builds. Put on one zero, their energies agreed within 0.13 meV per atom in nine of ten, but about one magnetic run in fifty ended in another state."}, "notes": ["A learned potential took the relaxation's first steps, and DFT finished it. No distortion of lower symmetry was looked for, except any that an order of spins or orbitals brings, so the crystal may be unstable against one.", "The values with spin–orbit coupling rest on a further run, with no atom moved. All the others leave it out.", "The hull is built from a list of measured and predicted phases of these elements, in the same method. Most of those were relaxed by a learned potential and then loosely by DFT, which in a few left the potential's cell as it was.", "In our tests the cohesive energies of 22 transition metals missed by 0.4 eV per atom on average, and a compound carries its elements' errors in proportion.", "The states at the Fermi level are averaged over about 0.1 eV.", "A label such as Ta1 counts that element's sites, in the structure's order.", "The formation energy is relative to bcc Ta, ferromagnetic fcc Ni and black P (measured enthalpies usually start from red P or else from white P, which lies higher).", "Our list of phases has no other structure of this formula, so none was compared."], "values": {"formation_energy_eV_per_atom": -0.843, "energy_above_hull_meV_per_atom": 0, "cohesive_energy_eV_per_atom": 6.38, "band_gap_eV": 0.0, "states_at_fermi_level_per_eV_per_atom": 0.35, "unenhanced_sommerfeld_coefficient_mJ_per_K2_per_mol_of_atoms": 0.83, "density_g_per_cm3": 12.25, "volume_Å3_per_atom": 13.18, "magnetic_order": "none", "formation_energy_with_spin_orbit_eV_per_atom": -0.842, "band_gap_with_spin_orbit_eV": 0.0, "states_at_fermi_level_with_spin_orbit_per_eV_per_atom": 0.37, "dimensions_of_bonding": 3, "is_polar": false, "nearest_neighbours_Å": {"Ni–P": 2.19, "Ta–P": 2.57}, "neighbours": {"Ta1": "4 P at 2.62 Å and 10 Ta (8 at 2.91 and 2 at 3.50 Å)", "Ta2": "5 P (2 at 2.57, 2 at 2.62 and 1 at 2.70 Å), 4 Ni (1 at 2.77, 2 at 2.79 and 1 at 2.89 Å) and 6 Ta (2 at 2.91, 2 at 3.12 and 2 at 3.29 Å)", "Ni": "3 P (2 at 2.19 and 1 at 2.23 Å), 5 Ni (4 at 2.63 and 1 at 2.78 Å) and 4 Ta (1 at 2.77, 2 at 2.79 and 1 at 2.89 Å)", "P": "3 Ni (2 at 2.19 and 1 at 2.23 Å) and 6 Ta (2 at 2.57, 3 at 2.62 and 1 at 2.70 Å)"}, "lowest_mixture_of_other_formulas": [{"formula": "TaNiP", "space_group": "Pnma", "share_of_atoms": 0.692, "formation_energy_eV_per_atom": -0.81, "structure_is_from": "the Materials Project"}, {"formula": "Ta2NiP", "space_group": "P2_1/m", "share_of_atoms": 0.308, "formation_energy_eV_per_atom": -0.758, "structure_is_from": "Alexandria"}], "energy_above_that_mixture_meV_per_atom": -49}, "structure": {"cell": {"a": 9.891, "c": 3.502}, "sites": [["Ta", "2a", 0, 0, 0], ["Ta", "8h", 0.3052, 0.3685, 0], ["Ni", "8h", 0.1107, 0.5866, 0], ["P", "8h", 0.0549, 0.2596, 0]], "relaxed_in": "r²SCAN", "before_relaxation": {"source": "a calculated one from the Materials Project", "space_group": "I4/m", "cell": {"a": 9.895, "c": 3.504}, "sites": [["Ta", "2a", 0, 0, 0], ["Ta", "8h", 0.3053, 0.3688, 0], ["Ni", "8h", 0.1107, 0.5868, 0], ["P", "8h", 0.0551, 0.2598, 0]]}}, "notes_on_the_results": {"notes": ["Through its 4 P, Ta1 shares edges with 8 Ta, and corners with 4 Ta (Ta–P–Ta 125°) and 12 Ni. Through its 5 P, Ta2 shares edges with 8 Ta and 4 Ni, and corners with 9 Ta (Ta–P–Ta 125 to 138°) and 7 Ni. Through its 3 P, Ni shares edges with 4 Ta, and corners with 10 Ta and 6 Ni (Ni–P–Ni 73 to 106°).", "The relaxed crystal is itself among the listed phases, one from the Materials Project, and the Materials Project or the COD lists a sample in its space group.", "No lower state came from starting with parallel spins."]}, "run_times": {"relaxation_and_ground_state": ["r²SCAN single point, 4 runs (13 atoms): from 10 s (180 k-points, light settings) to 17 s (180 k-points, spin-polarised, light settings) on 4 vCPUs (AMD EPYC), summing to 55 s.", "r²SCAN single point (13 atoms, 648 k-points): 10 s on 16 vCPUs (AMD EPYC).", "r²SCAN relaxation (13 atoms, 324 k-points, 5 steps): 9 s on 16 vCPUs (AMD EPYC).", "r²SCAN single point with band energies (13 atoms, 324 k-points, bands at 180 k-points): 13 s on 16 vCPUs (AMD EPYC).", "r²SCAN single point with density of states (13 atoms, 135 k-points, 1,080-point k-mesh for the density of states): 10 s on 16 vCPUs (AMD EPYC).", "r²SCAN+SOC single point with density of states (13 atoms, 135 k-points, 1,080-point k-mesh for the density of states): 41 s on 16 vCPUs (AMD EPYC).", "Together these used 26 vCPU-minutes."]}}